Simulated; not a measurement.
{"formula": "Ca4Ru6O19", "space_group": "I23", "property": "vacancy", "of": {"defect": "O vacancy", "site": ["O", "2a", 0, 0, 0], "charge": 0}, "method": {"name": "r²SCAN supercell, relaxed in a fixed cell", "program": "dft", "known_error": "In 25 pure metals the vacancy's energy was 0.3 eV from the measured one on average and up to 1.1 eV off, and O's in twelve oxides 0.8 eV and up to 1.9; no alloy or metallic compound was checked, and of magnetic compounds only two oxides, whose O vacancies were 0.3 and 0.9 eV too high."}, "notes": ["It is in an antiferromagnetic supercell of 116 atoms that repeats every 12.8 Å.", "In the compound the chemical potential of O is at most its element's, and wherever it is lower, the vacancy costs less by as much.", "Only the neutral defect was calculated, though in a crystal with a gap a charged one may cost less.", "An element's sites are numbered in the order in which the structure lists them.", "The remaining notes are on the crystal's structure and ground state.", "r²SCAN can choose the wrong magnetic order, or give one to a crystal that really has none."], "caution": "The crystal's structure or ground state is in some doubt; see the notes after the results.", "structure": {"cell": {"a": 9.072}, "sites": [["Ca", "8c", 0.1437, 0.1437, 0.1437], ["Ru", "12e", 0.165, 0.5, 0], ["O", "2a", 0, 0, 0], ["O", "12d", 0.3622, 0, 0], ["O", "24f", 0.0095, 0.2846, 0.3288]], "relaxed_in": "r²SCAN", "starting_structure": "a calculated one from the Alexandria database"}, "values": {"formation_energy_with_its_atom_put_in_its_element_eV": 1.5, "the_same_with_no_atom_moved_eV": 5.44, "element_as": "O₂ molecules", "change_of_net_moment_muB": null}, "ground_state": {"method": "r²SCAN", "program": "dft", "energy_above_hull_meV_per_atom": 60, "magnetic_order": "antiferromagnetic"}, "notes_on_the_results": {"notes": ["Of the sites that DFT relaxed, the cheapest is O1.", "Relaxing moves the nearest atoms: 4 Ca by 1.18 Å outwards on average. The distances that shorten by 0.4 Å or more, to under 3.6 Å, are 12 Ca–O from 3.39 to 2.50 Å and 12 Ca–Ru from 3.89 to 3.43 Å.", "It has a net moment of 1.19 μB. This cell's electrons don't divide between the spins in whole numbers, as a lone defect's would, so its moment is unsure. The crystal's gap in r²SCAN is 0.60 eV, and the vacancy leaves 2.0 electrons in levels about 0.1 eV under the conduction band. In so small a cell, the vacancy's energy can lie 0.5 eV from a lone one's.", "A learned potential (PET-OMat) gave DFT its first guesses, and found no other low minimum by pushing the atoms around this vacancy. From the undistorted crystal, DFT reached the same energy. Also relaxed: O2, 1.19 eV higher (its largest move is O's 0.20 Å and its highest filled level lies about 0.2 eV above the valence band); another O2, 1.25 eV higher (its largest move is O's 0.20 Å); O3, 1.40 eV higher (its largest move is O's 0.28 Å and its highest filled level lies about 0.2 eV above the valence band); another O3, 1.40 eV higher; a third O3 from the undistorted crystal, 1.62 eV higher; a third O3 from its first guess, 1.76 eV higher. A further site was relaxed only with that potential, which can't rule out a fourth O3.", "The remaining notes are on the crystal's structure and ground state.", "In its magnetic order, a distortion shifts atoms by up to 0.02 Å, which is averaged out in the structure that is given.", "Without a U, the gap in r²SCAN of a compound with moments on an open d shell can be several times too narrow.", "The ground state leaves out spin–orbit coupling, which is strong on Ru, and can change or remove the moments, and with them the order and any gap."]}, "run_times": {"this_property": ["The learned potential PET-OMat, relaxations of a supercell with a vacancy (115 atoms, 7 defect positions): 4.4 min on 16 vCPUs (AMD EPYC).", "r²SCAN relaxation in a fixed cell, 7 runs (9 k-points, spin-polarised): from 2.5 min (115 atoms, 6 steps) to 11 min (115 atoms, 15 steps) on 16 vCPUs (Intel Xeon), summing to 37 min.", "r²SCAN single point, 8 runs (115 atoms, spin-polarised): from 91 s to 3.5 min (both of those: 9 k-points) on 16 vCPUs (Intel Xeon), summing to 22 min.", "r²SCAN single point, 3 runs (spin-polarised): from 4 s (58 atoms, 54 k-points) to 7 s (115 atoms, 9 k-points) on one H100 GPU, summing to 16 s.", "r²SCAN single point (58 atoms, 18 k-points, spin-polarised): 52 s on 4 vCPUs (Intel Xeon 6975P-C).", "r²SCAN relaxation in a fixed cell, 2 runs (115 atoms, 9 k-points, spin-polarised): 3.5 min (10 steps) and 4.4 min (9 steps) on 16 vCPUs.", "Together these used 19 vCPU-hours and 16 s of an H100.", "Its runs, timed or not, include those on the perfect crystal, but not any shared ones behind its element's energy."]}}